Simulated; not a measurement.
{"formula": "Co2CuGe2", "space_group": "Pmma", "property": "magnetic moments under pressure", "method": {"name": "r²SCAN, from cells of slightly less and more volume with the shape and atoms relaxed, at 0 K", "program": "dft", "known_error": "In our tests of r²SCAN on three strongly magnetic metals, the net moment's fall with pressure was within 12% of the measured one in two of them, but three times too small in YFe₂, and in 29 crystals whose d ln m/d ln V was 1 or more, another meta-GGA found no magnetic order in half, and typically differed by a factor of two in the rest."}, "notes": ["The remaining notes are on the crystal's structure and ground state.", "r²SCAN puts the magnetic metals Cr, Fe and Co too low in energy beside many of their compounds, so one that has been made can seem unstable, most of all where that element is among its competing phases.", "r²SCAN can give a metal moments that are too large, or that the real one lacks, and can choose the wrong order."], "structure": {"cell": {"a": 4.959, "b": 3.83, "c": 6.626}, "sites": [["Co", "2a", 0, 0, 0], ["Co", "2e", 0.25, 0, 0.3413], ["Cu", "2d", 0, 0.5, 0.5], ["Ge", "2e", 0.25, 0, 0.6968], ["Ge", "2f", 0.25, 0.5, 0.1217]], "relaxed_in": "r²SCAN", "starting_structure": "a calculated one from the Materials Project"}, "values": {"log_moment_slope_with_log_volume": 3.5, "hydrostatic_bulk_modulus_GPa": 173}, "ground_state": {"method": "r²SCAN", "program": "dft", "energy_above_hull_meV_per_atom": 25, "magnetic_order": "ferromagnetic"}, "notes_on_the_results": {"notes": ["With 2% less and more volume (steps of 0.02 in ln V), and the shape and atoms relaxed, in the same magnetic order, the pressure changes by +3.64 and −3.29 GPa, which is a bulk modulus of 173 GPa. Each 1% of volume changes a by 0.33%, b by 0.34% and c by 0.33%.", "The integral of the spin density's size, which is 0.24 μB per atom, changes by −6.81% when squeezed and by +7.17% when stretched, so d ln m/d ln V is 3.50. The net moment changes by −0.056 and +0.058 μB per formula unit."]}, "run_times": {"this_property": ["r²SCAN relaxation in a fixed cell, 6 runs (10 atoms, 672 k-points, spin-polarised): from 31 s (2 steps) to 51 s (3 steps) on 16 vCPUs (AMD EPYC), summing to 3.7 min."]}}